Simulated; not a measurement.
{"series": "H in the S vacancy → the vacancy + H on a nearby anion, in a cell of charge +1, at the vacancy that S14 leaves in a stack of amorphous HfO₂ on monolayer MoS₂, and in stacks of the same bonding, by the sheet's metal", "what_changes": "the sheet's metal", "about": "These values are gathered from the members' own records, and the series may have further members that aren't given here. A pair of members is compared in the methods that have both. The methods disagree on it if two put it in opposite orders, each by more than any stated margin, and it's otherwise too close to tell if one is within that margin. Signs are counted likewise. A percentage is null where the mean size is within the margin. Agreement between methods doesn't show that they're right.", "quantities": [{"quantity": "the barrier from the start, in eV", "methods_and_checks": ["Plane-wave PAW DFT, with waves that fade out about a cutoff of 510 eV and end at 561, the one k-point (¼, ¼, ¼) and 0.01 eV of Gaussian smearing. A learned potential proposed each route, and r²SCAN and HSE06 each relaxed its ends and its elastic band, unless a member's note says otherwise. The other hybrids are single points on HSE06's path, and the other functionals on r²SCAN's. Each member has its own lowest route, so the partner atoms can differ, as well as what the series changes. A route has a start and an end. Each is this route's own local minimum, with the reactants or the products side by side, and their lowest form can lie well under it. In this stack r²SCAN has rVV10 and HSE06 has D3(BJ), and the others have no dispersion. Against 10 measured activation energies of H₂'s reaction with dangling bonds and of the H's loss, with zero-point terms, HSE06 was 0.35 eV off on average (16% of their size). That missed our marks, but beat predicting no change between like cases. The others' mean misses were: HISS 0.36 eV (17%), r²SCAN 0.39 eV (18%). At the Si and Ge of a channel, its barriers counted from H₂ in the gas were on average 0.33 eV too low (21%), and its energies to free an H atom 0.48 eV too high (18%). Some of the measured barriers count from H₂ dissolved in the oxide, which could move that first error by 0.1 eV (6%) either way. Those are all in Si, SiGe, SiC or SiO₂, and no other material's, passivant's or step's energy was checked."], "members": [{"member": "Mo: a vacancy of S, with monolayer MoS₂", "note": "In r²SCAN another route's end, with the products placed otherwise, lies 0.53 eV under this one's, so the barrier from there is that much higher.", "HSE06": 1.71, "HISS": 1.76, "r²SCAN": 1.67}, {"member": "W: a vacancy of S, with monolayer WS₂", "note": "In r²SCAN another route's end, with the products placed otherwise, lies 0.53 eV under this one's, so the barrier from there is that much higher.", "HSE06": 1.89, "HISS": 1.96, "r²SCAN": 1.86}], "agreement": {"margin": 0.05, "all methods": {"on_each_member's_sign": {"agree": 2, "disagree": 0}, "on_each_pair's_order": {"agree": 1, "disagree": 0}}, "HISS against HSE06": {"on_each_member's_sign": {"agree": 2, "disagree": 0}, "on_each_pair's_order": {"agree": 1, "disagree": 0}, "mean_difference": 0.06, "mean_absolute_difference_as_percent_of_the_mean_size": 3.3, "mean_absolute_difference_in_changes_between_members_as_percent_of_their_mean_size": 11.1}, "r²SCAN against HSE06": {"on_each_member's_sign": {"agree": 2, "disagree": 0}, "on_each_pair's_order": {"agree": 1, "disagree": 0}, "mean_difference": -0.035, "mean_absolute_difference_as_percent_of_the_mean_size": 1.9, "mean_absolute_difference_in_changes_between_members_as_percent_of_their_mean_size": 5.6}}}, {"quantity": "the reverse barrier, in eV", "methods_and_checks": ["Plane-wave PAW DFT, with waves that fade out about a cutoff of 510 eV and end at 561, the one k-point (¼, ¼, ¼) and 0.01 eV of Gaussian smearing. A learned potential proposed each route, and r²SCAN and HSE06 each relaxed its ends and its elastic band, unless a member's note says otherwise. The other hybrids are single points on HSE06's path, and the other functionals on r²SCAN's. Each member has its own lowest route, so the partner atoms can differ, as well as what the series changes. A route has a start and an end. Each is this route's own local minimum, with the reactants or the products side by side, and their lowest form can lie well under it. In this stack r²SCAN has rVV10 and HSE06 has D3(BJ), and the others have no dispersion. Against 10 measured activation energies of H₂'s reaction with dangling bonds and of the H's loss, with zero-point terms, HSE06 was 0.35 eV off on average (16% of their size). That missed our marks, but beat predicting no change between like cases. The others' mean misses were: HISS 0.36 eV (17%), r²SCAN 0.39 eV (18%). At the Si and Ge of a channel, its barriers counted from H₂ in the gas were on average 0.33 eV too low (21%), and its energies to free an H atom 0.48 eV too high (18%). Some of the measured barriers count from H₂ dissolved in the oxide, which could move that first error by 0.1 eV (6%) either way. Those are all in Si, SiGe, SiC or SiO₂, and no other material's, passivant's or step's energy was checked."], "members": [{"member": "Mo: a vacancy of S, with monolayer MoS₂", "note": "In r²SCAN another route's end, with the products placed otherwise, lies 0.53 eV under this one's, so the barrier from there is that much higher.", "HSE06": 2.52, "HISS": 2.72, "r²SCAN": 2.31}, {"member": "W: a vacancy of S, with monolayer WS₂", "note": "In r²SCAN another route's end, with the products placed otherwise, lies 0.53 eV under this one's, so the barrier from there is that much higher.", "HSE06": 2.58, "HISS": 2.79, "r²SCAN": 2.39}], "agreement": {"margin": 0.05, "all methods": {"on_each_member's_sign": {"agree": 2, "disagree": 0}, "on_each_pair's_order": {"agree": 1, "disagree": 0}}, "HISS against HSE06": {"on_each_member's_sign": {"agree": 2, "disagree": 0}, "on_each_pair's_order": {"agree": 1, "disagree": 0}, "mean_difference": 0.205, "mean_absolute_difference_as_percent_of_the_mean_size": 8.0, "mean_absolute_difference_in_changes_between_members_as_percent_of_their_mean_size": 16.7}, "r²SCAN against HSE06": {"on_each_member's_sign": {"agree": 2, "disagree": 0}, "on_each_pair's_order": {"agree": 1, "disagree": 0}, "mean_difference": -0.2, "mean_absolute_difference_as_percent_of_the_mean_size": 7.8, "mean_absolute_difference_in_changes_between_members_as_percent_of_their_mean_size": 33.3}}}, {"quantity": "the reaction energy, in eV", "methods_and_checks": ["Plane-wave PAW DFT, with waves that fade out about a cutoff of 510 eV and end at 561, the one k-point (¼, ¼, ¼) and 0.01 eV of Gaussian smearing. A learned potential proposed each route, and r²SCAN and HSE06 each relaxed its ends and its elastic band, unless a member's note says otherwise. The other hybrids are single points on HSE06's path, and the other functionals on r²SCAN's. Each member has its own lowest route, so the partner atoms can differ, as well as what the series changes. A route has a start and an end. Each is this route's own local minimum, with the reactants or the products side by side, and their lowest form can lie well under it. In this stack r²SCAN has rVV10 and HSE06 has D3(BJ), and the others have no dispersion. Against 10 measured activation energies of H₂'s reaction with dangling bonds and of the H's loss, with zero-point terms, HSE06 was 0.35 eV off on average (16% of their size). That missed our marks, but beat predicting no change between like cases. The others' mean misses were: HISS 0.36 eV (17%), r²SCAN 0.39 eV (18%). At the Si and Ge of a channel, its barriers counted from H₂ in the gas were on average 0.33 eV too low (21%), and its energies to free an H atom 0.48 eV too high (18%). Some of the measured barriers count from H₂ dissolved in the oxide, which could move that first error by 0.1 eV (6%) either way. Those are all in Si, SiGe, SiC or SiO₂, and no other material's, passivant's or step's energy was checked."], "members": [{"member": "Mo: a vacancy of S, with monolayer MoS₂", "note": "In r²SCAN another route's end, with the products placed otherwise, lies 0.53 eV under this one's, so the barrier from there is that much higher.", "HSE06": -0.81, "HISS": -0.96, "r²SCAN": -0.64}, {"member": "W: a vacancy of S, with monolayer WS₂", "note": "In r²SCAN another route's end, with the products placed otherwise, lies 0.53 eV under this one's, so the barrier from there is that much higher.", "HSE06": -0.69, "HISS": -0.83, "r²SCAN": -0.53}], "agreement": {"margin": 0.05, "all methods": {"on_each_member's_sign": {"agree": 2, "disagree": 0}, "on_each_pair's_order": {"agree": 1, "disagree": 0}}, "HISS against HSE06": {"on_each_member's_sign": {"agree": 2, "disagree": 0}, "on_each_pair's_order": {"agree": 1, "disagree": 0}, "mean_difference": -0.145, "mean_absolute_difference_as_percent_of_the_mean_size": 19.3, "mean_absolute_difference_in_changes_between_members_as_percent_of_their_mean_size": 8.3}, "r²SCAN against HSE06": {"on_each_member's_sign": {"agree": 2, "disagree": 0}, "on_each_pair's_order": {"agree": 1, "disagree": 0}, "mean_difference": 0.165, "mean_absolute_difference_as_percent_of_the_mean_size": 22.0, "mean_absolute_difference_in_changes_between_members_as_percent_of_their_mean_size": 8.3}}}]}